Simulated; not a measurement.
{"formula": "C10H28Cl4P4Si", "space_group": "P-1", "property": "orbital make-up of the electronic states", "method": {"name": "r²SCAN+rVV10, with Löwdin's projections of the states", "program": "our DFT code", "known_error": "In our tests on 61 crystals, our DFT code and VASP agreed within 0.05 eV on a centre and 1 point on a share nine times in ten, but another choice of orbitals often changes a share by 10 to 60% of itself, and typically moves a centre by 0.1 eV, or by 0.3 for an early metal's d and 0.7 for a metal's p."}, "notes": ["Our DFT code projects the states on free atoms' orbitals, made orthogonal by Löwdin's method, and our own script averages over energy, so counts and shares are approximate.", "A shell's centre is the mean energy of the middle 80% of its filled states, over all its element's atoms, and its marks are the means around their 10% and 90% points. Its count includes its share of the bonds, so a formally empty shell has one too.", "Energies are from the valence-band top, and states are counted down to −12 eV, or −17 for Si 3p, C 2p, P 3p and Cl 3p. A shell may have gaps between its marks, so its centre is a mean and needn't be a level. Weight in a distant band can pull a mark far out, and the centre too.", "The shares of the highest filled and the lowest empty state are means over any states that are degenerate with them. Those within 0.3 eV can differ, since a flatter band nearby can outweigh that state.", "The remaining notes are on the crystal's structure and ground state.", "In a crystal of molecules, the gap in r²SCAN+rVV10 was typically 35 to 45% narrower than by G₀W₀ in our tests."], "caution": "Some of these results are doubtful; see the notes after them.", "structure": {"cell": {"a": 6.585, "b": 8.539, "c": 8.982, "alpha": 90.1, "beta": 89.89, "gamma": 87.19}, "sites": [["Si", "1a", 0, 0, 0], ["C", "2i", 0.0193, 0.3613, 0.8247], ["C", "2i", 0.1864, 0.6594, 0.5517], ["C", "2i", 0.2753, 0.8427, 0.3008], ["C", "2i", 0.3536, 0.6851, 0.0209], ["C", "2i", 0.4287, 0.2202, 0.4785], ["P", "2i", 0.1568, 0.7875, 0.1282], ["P", "2i", 0.3873, 0.6747, 0.4109], ["H", "2i", 0.0463, 0.6229, 0.5005], ["H", "2i", 0.0989, 0.3953, 0.9248], ["H", "2i", 0.066, 0.537, 0.2215], ["H", "2i", 0.1307, 0.315, 0.7442], ["H", "2i", 0.1554, 0.7704, 0.6101], ["H", "2i", 0.1658, 0.9152, 0.366], ["H", "2i", 0.2368, 0.5705, 0.6325], ["H", "2i", 0.293, 0.6547, 0.9122], ["H", "2i", 0.3112, 0.175, 0.5504], ["H", "2i", 0.3571, 0.3022, 0.3991], ["H", "2i", 0.3977, 0.9175, 0.2682], ["H", "2i", 0.4032, 0.5794, 0.0816], ["H", "2i", 0.4813, 0.7599, 0.0047], ["H", "2i", 0.4975, 0.8768, 0.5837], ["Cl", "2i", 0.1489, 0.1753, 0.1426], ["Cl", "2i", 0.2549, 0.0058, 0.8356]], "relaxed_in": "r²SCAN+rVV10", "starting_structure": "a measured one from the Crystallography Open Database"}, "values": {"filled_shells": {"Si 3p": {"electrons_per_atom": 2.2, "centre_eV": null, "lower_mark_eV": null, "upper_mark_eV": -2.9}, "C 2p": {"electrons_per_atom": 3.6, "centre_eV": -4.79, "lower_mark_eV": null, "upper_mark_eV": -2.8}, "P 3p": {"electrons_per_atom": 2.9, "centre_eV": null, "lower_mark_eV": null, "upper_mark_eV": -0.1}, "H 1s": {"electrons_per_atom": 0.6, "centre_eV": -4.95, "lower_mark_eV": -7.1, "upper_mark_eV": -3.0}, "Cl 3p": {"electrons_per_atom": 5.5, "centre_eV": -2.22, "lower_mark_eV": -4.8, "upper_mark_eV": -1.0}}, "shares_within_0.3_eV_of_the_valence_band_top_percent": {"P 3p": 60, "C 2p": 13, "H 1s": 9, "Cl 3p": 3, "the rest": 15}, "shares_within_0.3_eV_of_the_conduction_band_bottom_percent": {"Cl 3p": 20, "P 3p": 16, "H 1s": 7, "C 2p": 3, "the rest": 54}, "shares_of_the_highest_filled_state_percent": {"P 3p": 60, "C 2p": 14, "H 1s": 8, "Cl 3p": 2, "the rest": 15}, "shares_of_the_lowest_empty_state_percent": {"Cl 3p": 19, "P 3p": 16, "H 1s": 10, "C 2p": 2, "the rest": 54}}, "ground_state": {"method": "r²SCAN+rVV10", "program": "our DFT code", "energy_above_hull_meV_per_atom": 34, "magnetic_order": "none"}, "notes_on_the_results": {"notes": ["Part of Si 3p lies far down, among the s bands, which pull its lower mark down to −14.9 eV, and can pull its centre too, which comes out at −7.17 eV, so neither is given as a value.", "Part of P 3p lies far down, among the s bands, which pull its lower mark down to −11.9 eV, and can pull its centre too, which comes out at −3.98 eV, so neither is given as a value.", "Part of C 2p lies far down, among the s bands, which pull its lower mark down to −7.3 eV, so that isn't given as a value.", "The rest of the states lies in shells that aren't named, such as most elements' outer s, or in no orbital, as between the atoms. At the conduction-band bottom it is so large that the named shells are a poor description."]}, "run_times": {"this_property": ["Our DFT code, r²SCAN+rVV10 single point with density of states (47 atoms, 36 k-points, 441-point k-mesh for the density of states): 56 s on 16 vCPUs (AMD EPYC)."]}}